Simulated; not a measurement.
{"material": "rutile TiO₂ with 1 La for Ti and 1 Cl for O in 16 formula units, in the lowest arrangement found, stress-free", "wanted": "its permittivity, soft modes and gap, as a capacitor's dielectric", "series": ["rutile TiO₂ with 1 M for Ti and 1 Cl for O in 16 formula units, in the lowest arrangement found, stress-free: M changes", "rutile TiO₂ with 1 La for Ti in 16 formula units, made neutral, in the lowest arrangement found, stress-free: what makes it neutral changes", "rutile TiO₂ with n times 1 La for Ti and 1 Cl for O, in the lowest arrangement found, stress-free: the share changes"], "method": "Plane-wave PAW DFT in VASP 6.6.1 (a patched build, r10 and r13), at 0 K and without spin, in a neutral periodic cell, Ti₁₅LaO₃₁Cl. It has a cutoff of 600 eV, mostly the GW potentials, a correction for Pulay stress, and 8 k-points, moved a quarter of a step off Γ. The learned potential PET-MAD relaxed all 8 distinct arrangements of the added and missing atoms. It then searched for distortions from 178 shaken starts, and PBEsol relaxed its lowest 2 minima and went on from the lowest. The arrangements had two searches, of which the second and longer favoured symmetric ones, and replaced the first only if PBEsol put it 3 meV per formula unit lower. Each functional relaxed the atoms and the lattice itself, and went on downhill wherever a vibration at Γ was unstable, alone or with a strain, whose stiffness was taken from the learned potential. So only distortions with this cell's period were tried. Force constants are by central differences: along all 141 directions in PBEsol, and along the soft and polar ones (20 in r²SCAN+rVV10 and 19 in the LDA) in the others, with PBEsol's between the rest. Optical permittivities and Born charges are by perturbation theory, which VASP doesn't have for meta-GGAs. So each permittivity that is labelled r²SCAN+rVV10 has that functional's structure and forces, but PBEsol's optical part and Born charges on that structure. For fields of 1 MV/cm, the atoms are relaxed at fixed strain under the field's forces on their zero-field Born charges, with the symmetry that the field leaves. Gaps are on a finer mesh through Γ. A hybrid's is for the r²SCAN+rVV10 structure, as PBEsol's gap there plus the hybrid's change from it on a coarse mesh. The dielectric-dependent hybrid is PBE0 with its share of exact exchange set to 1 over PBEsol's mean optical permittivity there.", "definitions": "Permittivities are relative and at fixed strain, for one domain with classical ions at 0 K, and have no part from moving walls, hopping defects or carriers. a, b and c are the conventional axes of the ideal rutile structure, as this cell deforms them. Where it shears them, values along a, b and c are along the three perpendicular directions that lie nearest to them. A mean is a third of the trace. A numerical range is for every force constant being 0.1 eV/Å² stiffer or softer, and a permittivity is given as over a value where a direction that carries a dipole is too flat to resolve. The permittivity between two fields is the change in electric displacement over the change in field, each applied to the relaxed cell. An axis's soft mode is the lowest transverse vibration that gives at least a tenth of the ions' permittivity along it, or else the one that gives most. Where several give about a tenth, a slight change in the forces can change which that is. A negative frequency is an imaginary one. A polar distortion is one that allows a polarisation which the ions on their ideal sites wouldn't, and may be only a dopant's off-centring. Shifts are from the nearest ideal sites, less the anions' mean shift. Their polarisation has no part from the electrons, and includes that of the atoms that move around a dopant or vacancy, which isn't ferroelectricity. Space groups hold within 0.012 Å, and coordinations are Hoppe's effective ones. A cell's framework is the bonds of the cations on Ti's sites, up to 1.3 times each one's mean length. The cell counts as its phase while it keeps most of the ideal framework's bonds, gains few others, and keeps roughly its shape, so it may be tilted, distorted, or rebuilt around a dopant.", "known_errors": ["Against measurements, where the first method is judged by marks that were set beforehand. In these checks alone, a cell with any polar distortion counts as having a 1/ε of 0, since none of the measured crystals is ferroelectric.", "1/ε of rutile, anatase, SnO₂ and GeO₂ at room temperature, in r²SCAN+rVV10, PBEsol and the LDA: 7 values are off by a mean 27%, 31% and 21%, or with signs −23%, −31% and −19% (mark 20%). That misses.", "1/ε of rutile, titanates and BaZrO₃ under 50 K, in r²SCAN+rVV10, PBEsol and the LDA: 6 values are off by a mean 32%, 49% and 31%, or with signs −27%, −49% and −2.7% (mark 20%). That misses.", "1/ε between undoped oxides or their axes, in r²SCAN+rVV10, PBEsol and the LDA: 20 changes are off by 23%, 24% and 26% of their mean size (mark 50%); the sign is right in 20, 20 and 20 of 20 (mark 80%). That passes. Scored again afterwards, with each polar cell's own permittivity: 20 changes are off by 24%, 26% and 26% of their mean size; the sign is right in 20, 19 and 20 of 20.", "1/ε with doping or alloying, in rutile, perovskites and MgO, where Al in rutile has only a sign, in r²SCAN+rVV10, PBEsol and the LDA: 7 changes are off by 132%, 122% and 136% of their mean size (mark 50%); the sign is right in 8, 5 and 7 of 10 (mark 80%). That misses. Scored again afterwards, with each polar cell's own permittivity: 7 changes are off by 62%, 72% and 63% of their mean size; the sign is right in 8, 6 and 7 of 10.", "SrTiO₃'s permittivity between ±1 MV/cm at room temperature, from a fit that is probably extrapolated, and which of two directions in rutile a field lowers more, in r²SCAN+rVV10, PBEsol and the LDA: 1 value is off by 39%, 54% and 17%, or with signs 39%, 54% and 17% (mark 30%); the sign is right in 1, 1 and 1 of 1 (mark 100%). That misses.", "Undoped oxides' soft modes at room temperature, in r²SCAN+rVV10, PBEsol and the LDA: 11 values are off by a mean 17%, 27% and 15%, or with signs −14%, −27% and −9% (mark 15%). That misses.", "Undoped oxides' lattice constants at room temperature, in r²SCAN+rVV10, PBEsol and the LDA: 12 values are off by a mean 0.2%, 0.3% and 1.2%, or with signs −0.2%, −0.3% and −1.2% (mark 0.5%). That passes.", "Undoped oxides' optical permittivity, which for the first method is PBEsol's on its structure, in r²SCAN+rVV10, PBEsol and the LDA: 7 values are off by a mean 15%, 16% and 15%, or with signs 15%, 16% and 15% (mark 10%). That misses.", "Undoped oxides' gaps, mostly optical ones, in HSE06, the dielectric-dependent hybrid, r²SCAN+rVV10, PBEsol and the LDA: 18 values are off by a mean 8%, 6%, 29%, 42% and 40%, or with signs −2.6%, 3.0%, −29%, −42% and −40% (mark 10%); 11 changes are off by 38%, 20%, 38%, 48% and 43% of their mean size (mark 50%); the sign is right in 10, 11, 10, 9 and 10 of 11 (mark 80%). That passes.", "Undoped rutile TiO₂ is much too soft here. Its permittivity in r²SCAN+rVV10 is about 270 along a and 440 along c, against a measured 90 and 167 at room temperature, and 115 and 251 at 4 K (Samara and Peercy). So it probably turns polar too readily with strain or dopants. In PBEsol even the stress-free crystal distorts, by its vibration at (½, ½, ¼), which the real one doesn't.", "A ferroelectric cell's permittivity is that of one frozen domain. So a dopant or strain that makes it more polar can lower it here, and yet raise it at room temperature, by bringing the Curie point nearer. No such permittivity has a check against measurements.", "A finer k-mesh moved a soft mode's force constant by up to 0.1 eV/Å² in rutile, anatase and SrTiO₃, which is about 3% of a permittivity of 100, and 30% of one of 1,000. Equivalent axes can differ by as much. Four cases were repeated whole on finer meshes, which moved their gaps by under 1%.", "In the first 63 repeats in Quantum ESPRESSO, with other potentials, PBEsol's 1/ε differed by a median 3%. Soft crystals differed more: KTaO₃'s permittivity was about 330 here and 2,500 there, and BaO's 109 and 75.", "A doped cell is one arrangement, and not an average over them. So the arrangement, and the cell's shape, can decide the sign of a change, and of a trend with the share.", "The learned potential slightly favours polar forms. Of the first 135 cells that were searched again from another seed, two ended lower, by 1 and 4 meV per formula unit. "], "doubts": ["Some of these results are doubtful; see the notes after them."], "static_permittivity_along_a_b_c": {"r²SCAN+rVV10": ["over 120", "over 120", 106], "PBEsol": ["over 130", "over 130", 99.0], "LDA": [89.4, 87.6, 104]}, "mean_static_permittivity": {"r²SCAN+rVV10": "over 110", "PBEsol": "over 120", "LDA": 93.6}, "principal_static_permittivities": {"r²SCAN+rVV10": [37.0, 107, "over 200"], "PBEsol": [30.6, 99.2, "over 230"], "LDA": [32.6, 104, 144]}, "optical_permittivity_along_a_b_c": {"PBEsol on the r²SCAN+rVV10 structure": [6.31, 6.31, 7.62], "PBEsol": [6.14, 6.14, 7.51], "LDA": [6.54, 6.49, 7.8]}, "along b (the most polarisable axis in PBEsol)": {"static_permittivity's_numerical_range": {"r²SCAN+rVV10": [116, "no upper bound"], "PBEsol": [132, "no upper bound"], "LDA": [82.1, 94.7]}, "permittivity_between_fields_of_±1_MV_per_cm": {"r²SCAN+rVV10": 101, "PBEsol": 105, "LDA": 81.3}, "polarisation_gained_in_each_field_uC_per_cm2": {"r²SCAN+rVV10": [8.98, 8.81], "PBEsol": [9.78, 8.62], "LDA": [6.6, 7.61]}, "energy_stored_in_each_field_J_per_cm3": {"r²SCAN+rVV10": [3.74, 3.58], "PBEsol": [4.16, 3.2], "LDA": [3.12, 3.77]}}, "soft_mode_along_a_b_c_per_cm": {"r²SCAN+rVV10": [4, 4, 76], "PBEsol": [-14, -14, 82], "LDA": [75, 75, 81]}, "its_share_of_the_ions'_permittivity": {"r²SCAN+rVV10": [0.89, 0.89, 0.34], "PBEsol": [0.53, 0.53, 0.31], "LDA": [0.14, 0.16, 0.27]}, "the_cell's_lowest_and_highest_optical_vibration_per_cm": {"PBEsol": [-14, 820]}, "gap_eV": {"r²SCAN+rVV10": 2.52, "PBEsol": 2.17, "LDA": 2.07, "HSE06": 3.7, "dielectric-dependent hybrid": 3.49}, "dielectric-dependent_hybrid's_share_of_exact_exchange": 0.148, "space_group": {"r²SCAN+rVV10": "Cm, whose arrangement is itself polar", "PBEsol": "Cm, whose arrangement is itself polar", "LDA": "P1, with a polar distortion"}, "a_b_c_A": {"r²SCAN+rVV10": [4.714, 4.714, 3.019], "PBEsol": [4.74, 4.74, 3.004], "LDA": [4.662, 4.654, 2.988]}, "angles_deg": {"r²SCAN+rVV10": [90.6, 90.6, 86.0], "PBEsol": [90.5, 90.5, 85.5], "LDA": [90.5, 90.5, 86.6]}, "volume_per_formula_unit_A3": {"r²SCAN+rVV10": 33.46, "PBEsol": 33.64, "LDA": 32.35}, "mean_polar_shift_of_Ti_along_a_b_c_A": {"r²SCAN+rVV10": [0.094, 0.094, -0.014], "PBEsol": [0.092, 0.092, -0.012], "LDA": [0.08, 0.092, -0.008]}, "polarisation_of_the_ions'_shifts_by_formal_charges_uC_per_cm2": {"r²SCAN+rVV10": 26.2, "PBEsol": 25.6, "LDA": 24.9}, "saddles_that_it_left": {"LDA": ["Cm, with a vibration of 33i per cm, for a gain of 0.36 meV per formula unit"]}, "what_explains_them_in_r²SCAN+rVV10": {"by_element": {"Ti": {"mean_bond_A": 1.931, "shortest_bond_A": 1.773, "coordination": 5.2, "largest_shift_A": 0.56, "mean_PBEsol_born_charge_along_a_b_c_e": [5.46, 5.46, 6.93]}, "La": {"mean_bond_A": 2.327, "shortest_bond_A": 2.268, "coordination": 5.8, "largest_shift_A": 0.3, "mean_PBEsol_born_charge_along_a_b_c_e": [4.24, 4.24, 5.5]}, "O": {"largest_shift_A": 0.47, "mean_PBEsol_born_charge_along_a_b_c_e": [-2.74, -2.74, -3.48]}, "Cl": {"largest_shift_A": 0.15, "mean_PBEsol_born_charge_along_a_b_c_e": [-1.33, -1.33, -1.63]}}, "framework's_bonds": {"ideal": 96, "lost": 4, "new": 0}, "valence_edge": {"over_the_mean_potential_at_the_oxygen_cores_eV": 122.72, "elements'_shares": {"O": 0.93, "Cl": 0.05}}, "conduction_edge": {"over_the_mean_potential_at_the_oxygen_cores_eV": 125.23, "elements'_shares": {"Ti": 0.94, "O": 0.06}}}, "changes": {"from": "rutile TiO₂, stress-free", "1000 over the mean static permittivity": {"r²SCAN+rVV10": 1.5, "PBEsol": 2.9, "LDA": 6.6, "methods_agree_on_the_sign": "yes", "note": "In r²SCAN+rVV10 this change is only an estimate, since a direction in this cell is too flat to resolve. With a force constant of 0.02 eV/Å² there, 1000 over that cell's permittivity is 4.6, but it could be from 0 to 9.0. In PBEsol this change is only an estimate, since a direction in this cell is too flat to resolve. With a force constant of 0.02 eV/Å² there, 1000 over that cell's permittivity is 5, but it could be from 0 to 8.4."}, "the permittivity between fields of ±1 MV/cm along the most polarisable axis": {"r²SCAN+rVV10": -203.0, "PBEsol": -310.0, "LDA": -190.7, "methods_agree_on_the_sign": "yes"}, "the gap, in eV": {"r²SCAN+rVV10": 0.31, "PBEsol": 0.3, "LDA": 0.23, "HSE06": 0.3, "dielectric-dependent hybrid": 0.49, "methods_agree_on_the_sign": "yes"}}, "r²SCAN+rVV10_structure": {"cell_A": [[4.845, 4.845, 5.99], [4.906, 4.906, -6.084], [-4.517, 4.578, -6.037]], "fractional_positions": {"Ti": "0.1084 0.3744 0.0000; 0.3908 0.1763 0.0000; 0.1308 0.8843 0.4976; 0.0198 0.5206 0.4999; 0.3818 0.6284 0.4947; 0.2683 0.2646 0.5043; 0.6332 0.3819 0.5024; 0.5199 0.0206 0.5001; 0.8871 0.1231 0.5053; 0.2244 0.7005 0.0000; 0.6469 0.8873 0.0000; 0.5088 0.5111 0.0000; 0.8542 0.6130 0.0000; 0.7405 0.2521 0.0000; 0.7640 0.7689 0.4957", "La": "0.0257 0.0077 0.0000", "O": "0.0948 0.0858 0.5071; 0.2310 0.2927 0.6958; 0.4744 0.0263 0.6971; 0.0235 0.4669 0.3082; 0.0806 0.5825 0.0000; 0.2784 0.2225 0.3086; 0.1809 0.1808 0.0000; 0.3478 0.3694 0.0000; 0.6007 0.0978 0.0000; 0.0277 0.9259 0.7906; 0.2776 0.7137 0.8006; 0.1423 0.6590 0.4863; 0.3191 0.8494 0.4603; 0.5178 0.4781 0.8013; 0.2371 0.7166 0.2094; 0.4051 0.3886 0.5068; 0.5878 0.5928 0.4929; 0.7454 0.2487 0.7950; 0.4770 0.5143 0.1994; 0.6561 0.1452 0.5137; 0.8588 0.3097 0.5397; 0.7165 0.2794 0.1987; 0.9504 0.0437 0.2050; 0.7153 0.7751 0.6918; 0.9698 0.5312 0.6914; 0.5352 0.9885 0.3042; 0.7773 0.7234 0.3029; 0.6480 0.6517 0.0000; 0.8408 0.8274 0.0000; 0.8972 0.3999 0.0000; 0.8984 0.8954 0.4932", "Cl": "0.3825 0.9025 0.0000"}}, "notes_on_the_results": {"doubts": ["In r²SCAN+rVV10 and PBEsol a vibration that carries a dipole is so soft that the static permittivity along b (the most polarisable axis in PBEsol) is uncertain by more than 20%.", "The cell has a polar distortion in the LDA but not in r²SCAN+rVV10 and PBEsol, so their static permittivities may lie on opposite sides of a polar instability.", "In r²SCAN+rVV10, PBEsol and the LDA the cell is polar, so its permittivity may be a frozen ferroelectric's, and far from that at room temperature.", "In r²SCAN+rVV10 and PBEsol a vibration is so flat that the space group, and the directions of any tilts or polarisation, aren't settled."]}, "run_times": ["a search with the learned potential PET-MAD, 3 runs (48 atoms): 215 to 281 s each on 16 vCPUs (Intel Xeon).", "a search with the learned potential PET-MAD, 3 runs (48 atoms): 297 to 482 s each on 32 vCPUs (AMD EPYC, Intel Xeon).", "PBEsol relaxation in VASP, 17 runs (48 atoms): 85 to 1,322 s each on 32 vCPUs (AMD EPYC, Intel Xeon).", "PBEsol forces on displaced atoms in VASP, 47 runs (48 atoms): 1,197 to 3,633 s each on 32 vCPUs (AMD EPYC, Intel Xeon).", "r²SCAN+rVV10 relaxation in VASP, 20 runs (48 atoms): 509 to 2,190 s each on 32 vCPUs (AMD EPYC, Intel Xeon).", "PBEsol permittivity and Born charges by perturbation theory in VASP, 5 runs (48 atoms): 1,551 to 6,616 s each on 32 vCPUs (AMD EPYC, Intel Xeon).", "r²SCAN+rVV10 forces on displaced atoms in VASP, 26 runs (48 atoms): 892 to 2,756 s each on 32 vCPUs (AMD EPYC, Intel Xeon).", "LDA relaxation in VASP, 11 runs (48 atoms): 198 to 1,273 s each on 32 vCPUs (AMD EPYC, Intel Xeon).", "LDA forces on displaced atoms in VASP, 24 runs (48 atoms): 259 to 2,308 s each on 32 vCPUs (AMD EPYC, Intel Xeon).", "r²SCAN+rVV10 relaxation under constant forces in VASP, 5 runs (48 atoms): 1,665 to 6,144 s each on 32 vCPUs (AMD EPYC, Intel Xeon).", "r²SCAN+rVV10 levels on a fine mesh in VASP (48 atoms): 1,374 s on 32 vCPUs (AMD EPYC).", "PBEsol relaxation under constant forces in VASP, 4 runs (48 atoms): 334 to 1,344 s each on 32 vCPUs (AMD EPYC, Intel Xeon).", "PBEsol levels on a fine mesh in VASP, 5 runs (48 atoms): 723 to 1,346 s each on 32 vCPUs (AMD EPYC, Intel Xeon).", "LDA permittivity and Born charges by perturbation theory in VASP (48 atoms): 6,099 s on 32 vCPUs (AMD EPYC).", "LDA relaxation under constant forces in VASP, 2 runs (48 atoms): 759 to 1,296 s each on 32 vCPUs (AMD EPYC).", "LDA levels on a fine mesh in VASP (48 atoms): 1,324 s on 32 vCPUs (AMD EPYC).", "HSE06 single point in VASP, 4 runs (48 atoms): 1,396 to 2,260 s each on 32 vCPUs (AMD EPYC, Intel Xeon).", "dielectric-dependent hybrid single point in VASP (48 atoms): 1,887 s on 32 vCPUs (AMD EPYC)."]}